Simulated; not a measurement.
{"formula": "ScTi5C6", "space_group": "C2/m", "property": "plasma frequency and Fermi velocity", "method": {"name": "r²SCAN", "program": "The DFT code and BoltzTraP2 26.3.1", "known_error": "In our tests on 28 metals, its plasma frequencies missed the measured ones by 13% in the median and were mostly too high, most of all in the magnets Fe and FeSn, at 1.7 and 2.6 times the measured."}, "notes": ["BoltzTraP2 interpolated the bands from 476 irreducible k-points. The sums over the Fermi surface are at 300 K, without spin–orbit coupling. The plasma frequency is Drude's, unscreened. All electrons are taken to have one mean free path λ, which isn't calculated. Correlations that make electrons heavier are left out."], "structure": {"cell": {"a": 5.364, "b": 9.293, "c": 5.364, "beta": 109.52}, "sites": [["Sc", "2a", 0, 0, 0], ["Ti", "2d", 0, 0.5, 0.5], ["Ti", "4g", 0, 0.333, 0], ["Ti", "4h", 0, 0.1665, 0.5], ["C", "4i", 0.2572, 0, 0.7444], ["C", "8j", 0.2436, 0.3287, 0.7447]], "relaxed_in": "r²SCAN", "starting_structure": "a calculated one from the Alexandria database"}, "values": {"plasma_frequency_eV": 4.59, "rms_fermi_velocity_1e5_m_per_s": 6.17, "resistivity_times_mean_free_path_1e-16_ohm_m2": 15.5, "lowest_plasma_frequency_eV": 4.5, "highest_plasma_frequency_eV": 4.65, "resistivity_times_mean_free_path_along_best_axis_1e-16_ohm_m2": 14.9, "resistivity_times_mean_free_path_along_worst_axis_1e-16_ohm_m2": 16.4}, "ground_state": {"method": "r²SCAN", "program": "dft", "energy_above_hull_meV_per_atom": 53, "magnetic_order": "none"}, "notes_on_the_results": {"notes": ["The plasma frequency is 4.65 eV at 5° from the normal to the ab plane, 4.62 at 5° from a and 4.50 along b, with a root mean square of 4.59. On their own k-mesh, these sums have 0.22 states per eV and atom at the Fermi level.", "The resistivity times λ is 14.9 × 10⁻¹⁶ Ω m² at 8° from the normal to the ab plane, 15.2 at 8° from a and 16.4 along b, with a harmonic mean of 15.5."]}, "run_times": {"this_property": ["r²SCAN single point with band energies, 3 runs (12 atoms, 360 k-points): from 12 s (bands at 165 k-points) to 16 s (bands at 476 k-points) on 16 vCPUs (AMD EPYC), summing to 42 s.", "BoltzTraP2, band interpolation and Boltzmann transport, 2 runs (12 atoms, 6 bands): 11 s (165 irreducible k-points) and 11 s (476 irreducible k-points) on 4 vCPUs (Intel Xeon).", "Together these used 13 vCPU-minutes."]}}